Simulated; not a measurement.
{"formula": "ZrSn2F8", "space_group": "C2/m", "property": "refractive index and optical absorption", "method": {"name": "r²SCAN+rVV10 by independent particles, moved to HSE06's gap, without excitons, local fields, phonons or spin–orbit coupling", "program": "dft", "known_error": "In our tests on 54 crystals with direct gaps over 1.2 eV, it missed the refractive index measured below the gap by 3% on average, while Abbe numbers were about a quarter too high, and absorption near the edge was often only half the measured."}, "notes": ["Local fields would lower the index and the absorption most for light polarised perpendicular to its layers. In our tests on four layered semiconductors, that index less the one within the layers was 0.2 to 0.6 too high, so a large birefringence may be half the real one, and a small one many times too small or of the wrong sign.", "The onsets rest on HSE06's gap, which is too narrow in such halides, and leave out excitons, which lower a real edge and so take back part of that error. In our tests on five, that gap lay from 1.5 eV under the measured edge of absorption to 0.3 above it.", "The remaining notes are on the crystal's structure and ground state.", "The gap of a halide in r²SCAN+rVV10 is typically 25 to 35% too narrow, by our tests."], "values": {"refractive_index_at_long_wavelengths": 1.69, "electronic_permittivity": 2.84, "refractive_index_at_589_nm": 1.72, "refractive_index_at_589_nm_by_polarisation": {"at 32° from c": 1.68, "along b": 1.72, "at 16° from a": 1.76}, "birefringence_at_long_wavelengths": 0.062, "birefringence_at_589_nm": 0.077, "abbe_number": 29, "onset_of_direct_absorption_at_1_per_μm_eV": 5.25, "onset_above_band_gap_eV": 0.37, "onset_of_direct_absorption_at_10_per_μm_eV": 5.3, "direct_absorption_at_589_nm_per_μm": 0, "efficiency_of_an_ideal_solar_cell_0.5_μm_thick_by_direct_absorption_percent": 0.0}, "structure": {"cell": {"a": 9.397, "b": 7.464, "c": 5.443, "beta": 105.57}, "sites": [["Zr", "2a", 0, 0, 0], ["Sn", "4i", 0.3627, 0, 0.6983], ["F", "4i", 0.1258, 0, 0.7521], ["F", "4i", 0.392, 0, 0.0919], ["F", "8j", 0.1265, 0.1933, 0.2102]], "relaxed_in": "r²SCAN+rVV10", "starting_structure": "a calculated one from the Alexandria database"}, "ground_state": {"method": "r²SCAN+rVV10", "program": "dft", "energy_above_hull_meV_per_atom": 48, "magnetic_order": "none"}, "notes_on_the_results": {"notes": ["Every transition is moved up by 0.86 eV, which makes the least direct gap 5.24 eV, as in HSE06. The band gap in HSE06 is 4.88 eV, and without phonons nothing is absorbed between the two.", "The transition across r²SCAN+rVV10's least direct gap, at Γ, is weak: its Kane energy 2|p|²/m is 0.89 eV, as a mean over polarisations. That is summed over the 2 transitions within about 0.03 eV of the lowest. The first transition at that point whose mean Kane energy is 1 eV or more lies 0.91 eV higher. But absorption is strong just above that gap, so the transition across the least direct gap doesn't describe the edge.", "The polarisations' onsets lie close together: their spread, from where one reaches 1 per μm to where all do, is 0.07 eV.", "Up to 12 eV, the mean ε₂, smoothed, has peaks of 2.3 at 5.5 eV, 3.2 at 6.1 eV, 2.9 at 7.2 eV and 4.5 at 9.2 eV."]}, "run_times": {"this_property": ["HSE06 single point with band energies (11 atoms, 36 k-points, bands at 6 k-points): 18 s on 16 vCPUs (AMD EPYC).", "r²SCAN+rVV10 single point with independent-particle optics, 2 runs (11 atoms, 105 k-points): 20 s (1 k-point for the optics, 27 empty bands) and 7.0 min (43 empty bands) on 4 vCPUs (AMD EPYC).", "Together these used 34 vCPU-minutes."]}}